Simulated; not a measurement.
{"formula": "RbTl3Br6", "space_group": "P2_1/c", "property": "electric field gradients and quadrupole couplings", "method": {"name": "r²SCAN+rVV10", "program": "dft", "known_error": "In our tests on 74 crystals, 83 quadrupole couplings of various elements lay typically 10% from the measured ones, and within 25% four times in five, though small ones can be far off."}, "notes": ["The gradients are for atoms at rest. Vzz is the tensor's principal value of largest size. A coupling is the size of eQVzz/h, for the isotope's tabulated quadrupole moment Q (Stone, IAEA, INDC(NDS)-0833, 2021). A site's number counts its element's sites in the structure's order.", "Spin–orbit coupling is left out, which can move the gradients at and beside Tl. In our tests it moved some heavy elements' by next to nothing, and Bi's in Bi₂Se₃ by over half.", "We haven't compared a gradient at Tl1 and Tl2 with measurement, so the known error doesn't cover it.", "The remaining notes are on the crystal's structure and ground state.", "The gap of a halide in r²SCAN+rVV10 is typically 25 to 35% too narrow, by our tests."], "values": {"sites": {"Rb": {"Vzz_1e21_V_per_m2": 3.07, "asymmetry": 0.62, "isotope": "87Rb", "quadrupole_coupling_size_MHz": 9.92, "highest_NQR_line_MHz": 5.27}, "Tl1": {"Vzz_1e21_V_per_m2": -3.31, "asymmetry": 0.43}, "Tl2": {"Vzz_1e21_V_per_m2": 4.28, "asymmetry": 0.65}, "Br1": {"Vzz_1e21_V_per_m2": 23.2, "asymmetry": 0.16, "Vzz_axis": "towards a neighbouring Tl", "isotope": "79Br", "quadrupole_coupling_size_MHz": 173, "highest_NQR_line_MHz": 87.1}, "Br2": {"Vzz_1e21_V_per_m2": 29.3, "asymmetry": 0.23, "Vzz_axis": "towards a neighbouring Tl", "isotope": "79Br", "quadrupole_coupling_size_MHz": 219, "highest_NQR_line_MHz": 110}, "Br3": {"Vzz_1e21_V_per_m2": 25.6, "asymmetry": 0.46, "Vzz_axis": "towards a neighbouring Tl", "isotope": "79Br", "quadrupole_coupling_size_MHz": 191, "highest_NQR_line_MHz": 99.0}}}, "structure": {"cell": {"a": 7.399, "b": 8.723, "c": 12.486, "beta": 120.08}, "sites": [["Rb", "2a", 0, 0, 0], ["Tl", "2d", 0.5, 0, 0.5], ["Tl", "4e", 0.1934, 0.0898, 0.7414], ["Br", "4e", 0.1434, 0.1549, 0.4587], ["Br", "4e", 0.2753, 0.7297, 0.4105], ["Br", "4e", 0.4282, 0.0804, 0.2691]], "relaxed_in": "r²SCAN+rVV10", "starting_structure": "a calculated one from the Alexandria database"}, "ground_state": {"method": "r²SCAN+rVV10", "program": "dft", "energy_above_hull_meV_per_atom": 31, "magnetic_order": "none"}, "notes_on_the_results": {"notes": ["By Löwdin's projections, Br1's p orbital along the axis of Vzz holds 1.66 electrons, and the two across it 1.86 each on average; Br2's p orbital along the axis of Vzz holds 1.62 electrons, and the two across it 1.89 each on average; Br3's p orbital along the axis of Vzz holds 1.64 electrons, and the two across it 1.87 each on average. These counts move charge from anions to cations, so they compare only between sites with like neighbours, and to about 0.03 electron. In our tests such counts followed large changes of a gradient, but not always those of about 10%."]}, "run_times": {"this_property": ["r²SCAN+rVV10 single point with electric field gradients (20 atoms, 60 k-points): 19 s on 16 vCPUs (Intel Xeon).", "r²SCAN+rVV10 single point (20 atoms, 60 k-points): 34 s on 16 vCPUs (Intel Xeon).", "Together these used 14 vCPU-minutes."]}}